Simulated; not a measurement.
{"subject": "Diffusion of one W adatom on W(110) under 3% of biaxial tension", "series": ["Adatoms on W(110) under 3% of biaxial tension, in which the adatom changes", "W adatoms on W(110), under strain, in which the biaxial strain changes"], "substrate": "The cell has W₆₄ and one adatom, in 11.28 × 11.28 Å at 109°, and is 22.2 Å high. It was cut from the bcc crystal (a = 3.162 Å in r²SCAN+rVV10), with close-packed rows along x, and its lowest 32 atoms are held. The clean slab was relaxed in each semilocal method, also from one random shake, which found nothing lower by over 0.02 eV. No other reconstruction was tried, whatever the real face does.", "method": {"r²SCAN+rVV10": "Plane-wave PAW in the DFT code, with a cutoff of 450 eV (the middle of a smooth one), 3 × 3 k-points centred on Γ, Gaussian smearing of 0.15 eV extrapolated to zero, and a dipole correction. Sites and saddles were run without spin, unless a test of each found a lower magnetic state. Each site and saddle is converged to 0.03 eV/Å on DFT's own forces, and each saddle's DFT curvature along its path is negative or nearly zero, unless a doubt says otherwise. Forces had an SCF tolerance of 1e-6 eV an atom, which is looser than the default. Each energy had the default, and the program's search for lower electronic states.", "PBEsol": "Converged in the same way at its own lattice constant (-0.2%), with a cutoff of 420 eV. Its points began at r²SCAN+rVV10's, and it had no search of its own for other sites or paths.", "RPBE": "Converged in the same way at its own lattice constant (+1.1%), with a cutoff of 420 eV. Its points began at r²SCAN+rVV10's, and it had no search of its own for other sites or paths.", "search": "The learned potential PET-MAD-S v1.6.0 and then PET-OMat-S v1.0.0, corrected to this case's 9 r²SCAN+rVV10 points, proposed the structures. From 6 unlike places it found 1 site and traced 2 paths between sites, and 1 exchange with one surface atom, of which DFT followed the lowest if it came within about 0.6 eV of the hops. Every energy here is DFT's, but which sites a saddle joins, and the stability of each point in other directions, rest on that corrected potential.", "left_out": "The energies have no zero-point or thermal part, and no spin–orbit coupling. The cell is neutral, and the surface has no defects but those named."}, "known_errors": ["No measurement on a strained, capped, alloyed or partly covered metal was compared. Against 87 measured barriers on flat faces, mostly of metals, r²SCAN+rVV10's median error is 26% (0.08 eV), more often too high than too low, which misses our mark of 20%. Between cases that share an adatom or a substrate and differ by over 0.1 eV, it has the right order in 169 of 186 pairs, with a mean error of 47% of the mean difference. The measurements have errors too, and those of different laboratories sometimes differ severalfold. On the 67 that all three have, the median errors are 25% in r²SCAN+rVV10, 26% in PBEsol and 19% in RPBE.", "Against 26 measured adsorption energies of metal atoms, nearly all on metals, r²SCAN+rVV10's median error is 26% (0.53 eV; always guessing the measured median gives 15%), and it binds too strongly in 21. That misses our mark of 10%.", "A harder search from other starts, begun on another potential, was made for 24 random cases of this sort. It changed none of 31 barriers by over 0.03 eV, and 2 more had a value in only one of the searches. Rearranged structures are only met by chance, and it met one over 0.1 eV below the usual search's lowest in 1 of those cases. In one its lowest site was 1.6 eV (20%) higher.", "In 15 random cases on flat metals, two more layers with a finer k-mesh and more vacuum changed barriers by a mean of 0.01 eV (2% of their mean size) and at most 0.03 eV, and adsorption energies by a mean of 0.04 eV (1% or less of their mean size) and at most 0.14 eV. In 1 case the larger cell gave no barrier. In one more the two cells' lowest sites were unlike structures, 2.8 eV apart.", "In 11 random cases on flat metals, a wider cell changed barriers by a mean of 0.01 eV (3% of their mean size) and at most 0.07 eV, and adsorption energies by a mean of 0.04 eV (1% of their mean size) and at most 0.11 eV. In one more the two cells' lowest sites were unlike structures, 1.1 eV apart."], "meanings": "An adsorption energy is from the clean slab and the free atom, and is negative where the atom binds. A barrier for hopping is the highest saddle on the lowest route that was found from the adatom's lowest site to a copy of it, less that site's energy. A structure counts as rearranged, and not as a site, if an atom of the slab has left its place, or if the adatom lies over 2 Å below where it would touch the slab from above (by covalent radii).", "energies_eV": {"barrier for hopping, in the easiest direction": {"r²SCAN+rVV10": 1.01, "PBEsol": 1.015, "RPBE": 0.964}, "adsorption energy": {"r²SCAN+rVV10": -7.142, "PBEsol": -7.901, "RPBE": -6.669}}, "agreement_between_methods": ["The barrier for hopping spans 0.051 eV among these 3 methods, or 5% of their mean size.", "The adsorption energy spans 1.232 eV among these 3 methods, or 17% of their mean size.", "They agree on the sign of each energy that more than one of them gives."], "rates_per_second": {"about": "At 25, 100, 250 and 400 °C, for crossing one copy of that saddle from the site that its barrier counts from, by transition-state theory with no tunnelling or recrossing. Every method takes r²SCAN+rVV10's prefactors, which treat the adatom alone, on a held slab, as a quantum harmonic oscillator. The prefactors haven't been checked against measurements, and an error of 0.1 eV in a barrier changes a rate 49-fold at 25 °C and 5.6-fold at 400 °C.", "hopping, in the easiest direction": {"prefactor": "1.5e12, 1.5e12, 1.5e12, 1.5e12 (from vibrations of 1.5, 3.7 and 5.6 THz at the site, and 3.5 and 5.8 THz across the saddle)", "r²SCAN+rVV10": "1.3e-5, 3.5e-2, 2.9e2, 4.2e4", "PBEsol": "1.1e-5, 3.0e-2, 2.6e2, 3.9e4", "RPBE": "7.8e-5, 1.5e-1, 8.0e2, 9.4e4", "fastest_over_slowest": "7.3, 4.9, 3.1, 2.4"}}, "routes_in_r²SCAN+rVV10": {"barrier for hopping, in the easiest direction": "Routes of this height span the whole plane. On the corrected potential one of them has 1 move, of 2.8 Å, and advances by (0.9, -2.7) Å."}, "sites_and_saddles_in_r²SCAN+rVV10": {"lowest site": {"place": "a long bridge (the lattice's own site)", "nearest_neighbours_A": "2 W at 2.45, 2 W at 2.79", "height_over_the_clean_slab's_outermost_atom_A": 1.78, "most_displaced_atom_of_the_slab": "W, by 0.13 Å", "adatom's_Bader_charge_e": -0.24, "adatom's_Hirshfeld_moment_muB": 0.0, "change_in_the_work_function_eV": -0.46, "atoms_around_the_adatom_A": "W 0.00 0.00 0.00; W -0.97 -1.37 -1.78; W 0.97 1.37 -1.78; W 1.82 -1.29 -1.67; W -1.82 1.29 -1.67; W 0.00 0.00 -3.91"}, "saddle of the hop": {"energy_over_the_lowest_site_eV": 1.01, "place": "a short bridge", "nearest_neighbours_A": "2 W at 2.39", "height_over_the_clean_slab's_outermost_atom_A": 1.85, "most_displaced_atom_of_the_slab": "W, by 0.13 Å", "adatom's_Bader_charge_e": -0.18, "adatom's_Hirshfeld_moment_muB": 0.0, "change_in_the_work_function_eV": -0.4, "adatom's_rough_share_of_the_motion_along_the_path": 0.94, "atoms_around_the_adatom_A": "W 0.00 0.00 0.00; W 0.49 -1.42 -1.86; W -0.49 1.42 -1.86; W 2.27 1.28 -1.76; W -2.27 -1.28 -1.76; W -3.29 1.35 -1.81; W 3.29 -1.35 -1.81; W 1.42 0.03 -3.95; W -1.42 -0.03 -3.95"}}, "clean_surface": {"work_function_eV": {"r²SCAN+rVV10": 4.85, "PBEsol": 4.8, "RPBE": 4.55}, "top_layer's_d_band_centre_from_the_Fermi_level_eV": {"r²SCAN+rVV10": {"W": 0.07}}}, "free_atom": {"moment_muB": {"r²SCAN+rVV10": 6.0, "PBEsol": 6.0, "RPBE": 6.0}, "note": "Each is that method's lowest state, while the real atom has 4 unpaired electrons (by ASE's table)."}, "run_times": ["r²SCAN+rVV10 relaxation of a bulk metal in the DFT code (1 atoms): 9 s on 8 vCPUs (AMD EPYC).", "r²SCAN+rVV10 relaxation of a clean slab (64 atoms): 387 s on 16 vCPUs (AMD EPYC).", "search for sites and paths on the learned potential PET-MAD-S v1.6.0 (65 atoms): 199 s on 8 vCPUs (AMD EPYC).", "r²SCAN+rVV10 single points that steer the search in the DFT code, 2 runs (65 atoms): 248 to 299 s each on 16 vCPUs (Intel Xeon, Intel Xeon 6975P-C).", "search for sites and paths on the learned potential PET-OMat-S v1.0.0, corrected to the DFT points so far, 3 runs (65 atoms): 84 to 184 s each on 8 vCPUs (AMD EPYC).", "r²SCAN+rVV10 points that settle a minimum, and its search for lower states, in the DFT code (65 atoms): 861 s on 16 vCPUs (Intel Xeon 6975P-C).", "r²SCAN+rVV10 points that settle a saddle, and its search for lower states, in the DFT code (65 atoms): 1,400 s on 16 vCPUs (Intel Xeon).", "r²SCAN+rVV10 single point of a clean slab, with the search for lower states, in the DFT code (64 atoms): 811 s on 16 vCPUs (Intel Xeon).", "r²SCAN+rVV10 states of a free atom in the DFT code (1 atoms): 31 s on 8 vCPUs (AMD EPYC).", "r²SCAN+rVV10 single points for the adatom's vibrations in the DFT code, 2 runs (65 atoms): 314 to 402 s each on 16 vCPUs (Intel Xeon).", "PBEsol relaxation of a bulk metal in the DFT code (1 atoms): 8 s on 8 vCPUs (AMD EPYC).", "PBEsol relaxation of a clean slab, 2 runs (64 atoms): 20 to 214 s each on 16 vCPUs (AMD EPYC).", "PBEsol single point of a clean slab, with the search for lower states, in the DFT code (64 atoms): 203 s on 16 vCPUs (AMD EPYC).", "PBEsol states of a free atom in the DFT code (1 atoms): 13 s on 8 vCPUs (AMD EPYC).", "PBEsol points that settle a minimum, and its search for lower states, in the DFT code (65 atoms): 386 s on 16 vCPUs (Intel Xeon 6975P-C).", "PBEsol points that settle a saddle, and its search for lower states, in the DFT code (65 atoms): 404 s on 16 vCPUs (Intel Xeon 6975P-C).", "RPBE relaxation of a bulk metal in the DFT code (1 atoms): 7 s on 8 vCPUs (AMD EPYC).", "RPBE relaxation of a clean slab, 2 runs (64 atoms): 21 to 214 s each on 16 vCPUs (AMD EPYC).", "RPBE single point of a clean slab, with the search for lower states, in the DFT code (64 atoms): 213 s on 16 vCPUs (AMD EPYC).", "RPBE states of a free atom in the DFT code (1 atoms): 13 s on 8 vCPUs (AMD EPYC).", "RPBE points that settle a minimum, and its search for lower states, in the DFT code (65 atoms): 580 s on 16 vCPUs (AMD EPYC 9755).", "RPBE points that settle a saddle, and its search for lower states, in the DFT code (65 atoms): 680 s on 16 vCPUs (AMD EPYC 9755)."]}